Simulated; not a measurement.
{"formula": "Fr2NaGaP2", "space_group": "Ibam", "property": "refractive index and optical absorption", "method": {"name": "r²SCAN+rVV10 by independent particles, moved to HSE06's gap, without excitons, local fields, phonons or spin–orbit coupling", "program": "dft", "known_error": "In our tests on 54 crystals with direct gaps over 1.2 eV, it missed the refractive index measured below the gap by 3% on average, while Abbe numbers were about a quarter too high, and absorption near the edge was often only half the measured."}, "notes": ["The onsets share the error of HSE06's gap. In our tests on 150 semiconductors to which it gave 1 to 4 eV, HSE06 missed the measured gap by 0.3 eV on average, and was up to about 1 eV too narrow in ionic ones.", "The remaining notes are on the crystal's structure and ground state.", "Nearly all the compounds of Fr from which the hull is built are copies of like elements' compounds, so a missing competing phase is likelier than usual.", "The gap in r²SCAN+rVV10 is typically 20 to 30% too narrow, by our tests."], "caution": "Some of these results are doubtful; see the notes after them.", "structure": {"cell": {"a": 6.722, "b": 16.491, "c": 6.466}, "sites": [["Fr", "8j", 0.2309, 0.1728, 0], ["Na", "4a", 0, 0, 0.25], ["Ga", "4b", 0.5, 0, 0.25], ["P", "8j", 0.1975, 0.422, 0]], "relaxed_in": "r²SCAN+rVV10", "starting_structure": "a guess, made by putting other elements into another crystal's structure, with its cell estimated from like compounds, by learned potentials and a fit to DFT's volumes"}, "values": {"refractive_index_at_long_wavelengths": 2.66, "electronic_permittivity": 7.09, "refractive_index_at_589_nm": 3.17, "refractive_index_at_589_nm_by_polarisation": {"along a": 3.14, "along b": 3.07, "along c": 3.31}, "birefringence_at_long_wavelengths": 0.152, "birefringence_at_589_nm": 0.233, "abbe_number": null, "onset_of_direct_absorption_at_1_per_μm_eV": 1.93, "onset_above_band_gap_eV": 0.15, "onset_of_direct_absorption_at_10_per_μm_eV": 2.42, "direct_absorption_at_589_nm_per_μm": 3.0, "efficiency_of_an_ideal_solar_cell_0.5_μm_thick_by_direct_absorption_percent": 23.1}, "ground_state": {"method": "r²SCAN+rVV10", "program": "dft", "energy_above_hull_meV_per_atom": 0, "magnetic_order": "none"}, "notes_on_the_results": {"notes": ["Every transition is moved up by 0.23 eV, which makes the least direct gap 1.80 eV, as in HSE06. The band gap in HSE06 is 1.77 eV, and without phonons nothing is absorbed between the two.", "The transition across r²SCAN+rVV10's least direct gap, at Γ, is allowed: its Kane energy 2|p|²/m is 2.70 eV, as a mean over polarisations (8.1 along a, 0.00 along b and 0.00 along c).", "Some polarisation reaches 1 per μm at 1.82 eV, and at 2.16 eV all of them do, a spread of 0.33 eV. By axis, it is first reached at 1.82 eV along a, 2.16 eV along b and 1.97 eV along c.", "Up to 9 eV, the mean ε₂, smoothed by 0.1 eV, has a peak of 13 at 4.7 eV.", "Light of 589 nm lies above the direct gap, so the index there is the real part of a complex one, which we haven't tested and which can change fast with the wavelength. The mean index rises by 0.2829 from 656 to 486 nm, for an Abbe number of 7.7, which doesn't count, since the crystal absorbs at or near those wavelengths.", "Sunlight (AM1.5G) offers 20.3 mA/cm² above the band gap of 1.77 eV, of which a film 500 nm thick on a mirror, with no reflection at its front, absorbs 17.1. With only the radiative loss of a perfect absorber with that gap, a film's efficiency would be 23.1%.", "Spin–orbit coupling, which is left out, narrows the least direct gap by 0.05 eV, and may move the onsets by as much."]}, "run_times": {"this_property": ["HSE06 single point with band energies (12 atoms, 32 k-points, bands at 8 k-points): 15 s on 32 vCPUs (Intel Xeon).", "r²SCAN+rVV10 single point with independent-particle optics, 2 runs (12 atoms, 72 k-points): 85 s (1 k-point for the optics, 23 empty bands) and 13 min (64 empty bands, k·p interpolation between the k-points) on 4 vCPUs (AMD EPYC).", "Together these used 64 vCPU-minutes."]}}